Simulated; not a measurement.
{"formula": "MgZn2Se3", "space_group": "Cc", "property": "point defect", "of": {"defect": "N on Se's site", "site": ["Se", "4a", 0.37, 0.411, 0.1162]}, "method": {"name": "HSE06 supercell at one k-point, with the atoms held where r²SCAN left them after a search in PBEsol, and corrected for its size", "program": "VASP 6.6.1, with our DFT code for the band gap and the permittivities, and pydefect 0.10.1 for the correction", "known_error": "Only two deep acceptors' levels were checked, which were 0.06 and 0.13 eV deeper than measured; it binds localised holes less deeply than our study in r²SCAN, by up to 2 eV in the widest gaps."}, "notes": ["Charges from +1 to −1 were calculated, in a supercell of 48 atoms whose images lie 10.8 Å apart. There, at one mean-value k-point, away from Γ, VASP relaxed twelve defect structures with PBEsol, and then, with r²SCAN, the best at each charge that the defect held. A relaxation stops, often at its first step in the second functional, once it is predicted to gain under 4 meV more in the first or 8 meV in the second, and that gain is counted. One that runs out of steps may have up to 50 meV left. The size correction (after Kumagai and Oba) uses a static permittivity of 8.4 to 8.5 by axis. Of three sites it is on the one that is lowest at a charge of −1, by 0.20 and 0.23 eV in PBEsol. Its other charges were started only there, and on another site its levels may differ.", "Only the nearest neighbours are listed, so longer bonds may be left out.", "The remaining notes are on the crystal's structure and ground state.", "The gap in r²SCAN is typically 20 to 30% too narrow, by our tests."], "caution": "Some of these results are doubtful; see the notes after them.", "values": {"host_band_gap_eV": 2.78, "stable_charges": [0, -1], "further_charges_may_be_stable": true, "transition_levels": [{"charges": "0/-1", "above_valence_band_eV": null, "below_conduction_band_eV": null}]}, "structure": {"cell": {"a": 7.051, "b": 12.238, "c": 7.042, "beta": 109.34}, "sites": [["Mg", "4a", 0, 0.0856, 0], ["Zn", "4a", 0.0007, 0.2527, 0.5005], ["Zn", "4a", 0.0019, 0.4172, 0.0005], ["Se", "4a", 0.37, 0.411, 0.1162], ["Se", "4a", 0.3714, 0.2432, 0.629], ["Se", "4a", 0.3861, 0.0824, 0.1296]], "relaxed_in": "r²SCAN", "starting_structure": "a calculated one from the Alexandria database"}, "ground_state": {"method": "r²SCAN", "program": "our DFT code", "energy_above_hull_meV_per_atom": 13, "magnetic_order": "none"}, "notes_on_the_results": {"notes": ["VASP then ran HSE06 on two of the defect's structures and on the perfect cell, with the atoms held. Those are the states that were stable in r²SCAN or might become so, and the hybrid hasn't tested any other charge. The valence-band top is the perfect cell's highest level, moved by r²SCAN's step from its k-point to the true top, and the gap of 2.8 eV is HSE06's by our DFT code.", "As the Fermi level rises through the gap, the defect's charge goes from 0 to −1. (0/−1) isn't settled: at a charge of 0, the study in r²SCAN, with self-interaction taken out, traps its hole, and the hybrid binds it less than that study does, and by under 0.6 eV if at all, on a structure from that study. It isn't known whether the defect can turn positive.", "Counting from the valence-band top, the study from r²SCAN's energies, in the same gap, has (0/−1) at 0.36 eV. That study's energy at a charge of 0 isn't plain r²SCAN's, whose self-interaction tends to spread a carrier. The trapped hole's energy is taken from its orbital, as calculated in the same structure without that carrier.", "At a charge of −1, it has 2 Zn at 1.96 Å and 2 Mg at 2.03 Å, where Se had 2 Zn at 2.45 Å and 2 Mg at 2.56 Å.", "With self-interaction taken out, the study in r²SCAN traps a hole 0.36 eV from the valence-band top, at a charge of 0. Methods can differ by half an eV or more on such a carrier, even on one structure.", "These further numbers aren't settled. A state at a charge of 0 isn't counted, since a carrier is bound less than in r²SCAN with its self-interaction taken out. If it is counted, then by HSE06's own states, at 0 and −1, (0/−1) lies 0.13 eV above the valence-band top.", "No starting structure put a second hole into the first one's distortion, so a state with two may lie lower than any here, which would deepen its level or add one.", "HSE06 often makes so wide a gap too narrow, by a few tenths of an eV or, in the widest, by over 2 eV, so levels may lie further from one edge or both than is given, and one just inside the true gap may be missed."]}, "run_times": {"this_property": ["Our DFT code, r²SCAN single point (12 atoms, 36 k-points): 13 s on 4 vCPUs (AMD EPYC).", "Our DFT code, HSE06 single point (12 atoms, 36 k-points): 69 s on 16 vCPUs (AMD EPYC).", "Our DFT code, r²SCAN single point with band energies (12 atoms, 4×4×4 k-mesh, bands at 4 k-points): 18 s on 4 vCPUs (AMD EPYC).", "Our DFT code, r²SCAN DFPT Γ-point phonons, permittivity and Born charges with their ground state (12 atoms, 60 k-points, 5×5×5 k-mesh for the density and further k-points of its own for the field's response): 1.8 min on 16 vCPUs (AMD EPYC).", "pydefect, finite-size charge corrections, 16 runs: 2 to 3 s each on 4 vCPUs (AMD EPYC), summing to 42 s.", "Its runs, timed or not, include those on the perfect crystal, and the semilocal search for the defect's structures."]}}